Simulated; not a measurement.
{"formula": "Ti2Te", "space_group": "Cmcm", "property": "optical response and colour of a metal", "method": {"name": "r²SCAN", "program": "dft", "known_error": "In our tests on 21 metals, its reflectance near 633 nm missed the measured one by 4 percentage points in the median, but by 19 to 28 in copper, TiN and AuAl₂, and in an earlier test by 38 in VN."}, "notes": ["The spectrum is that of independent particles, without local fields or spin–orbit coupling. The free electrons' damping isn't calculated, but taken as 0.1 eV. The transitions between bands are smeared by 0.1 eV, and their lifetimes, which would smooth peaks and dips, are left out.", "A reflectance is a flat surface's at normal incidence, and the colour is that of its mirror reflection in daylight. They and ε are means over polarisations. The film is free-standing and has that mean ε, and the sunlight is AM1.5G. The sphere is far smaller than the wavelength, and a value for a range is a mean over photon energy.", "The lowest plasmon is taken as the first energy at which ε₁ rises through zero with an ε₂ under 2, or under 5 if that zero is sharp. The strongest peak of energy loss can lie far higher. Over 8 eV ε₁ often grazes zero, so the plasmon can be many eV wide, and another zero could have counted. Its energy hasn't been tested against measurement."], "caution": "The crystal's structure or ground state is in some doubt; see the notes after the results.", "values": {"unscreened_plasma_energy_of_free_electrons_eV": 3.24, "least_unscreened_plasma_energy_over_polarisations_eV": 3.01, "polarisation_of_plasmon_and_onset": "along b", "lowest_plasmon_eV": 18.86, "interband_onset_eV": null, "reflectance_percent": {"450 nm": 51, "550 nm": 52, "633 nm": 54, "650 nm": 55}, "permittivity_at_633_nm": {"ε1": 1.2, "ε2": 21}, "interband_ε2": {"0.5 eV": 45, "0.75 eV": 43, "1 eV": 36, "1.25 eV": 28, "1.5 eV": 26, "2 eV": 20, "3 eV": 13, "5 eV": 9.8}, "colour_CIELAB": {"L*": 78, "a*": 0, "b*": 1, "C*": 1}, "sunlight_absorbed_by_an_opaque_piece_percent": 44, "daylight_through_a_10_nm_film_percent": 22, "width_of_hyperbolic_range_eV": 0.0, "absorption_of_a_small_sphere_in_water_um2_per_um3": {"400 to 700 nm": 15, "700 to 1350 nm": 4.9}, "mean_interband_ε2_from_800_to_2500_nm": 35}, "structure": {"cell": {"a": 3.577, "b": 13.461, "c": 4.545}, "sites": [["Ti", "4c", 0, 0.0692, 0.25], ["Ti", "4c", 0, 0.7377, 0.25], ["Te", "4c", 0, 0.3987, 0.25]], "relaxed_in": "r²SCAN", "starting_structure": "a calculated one from the Open Quantum Materials Database"}, "ground_state": {"method": "r²SCAN", "program": "dft", "energy_above_hull_meV_per_atom": 145, "magnetic_order": "none"}, "notes_on_the_results": {"notes": ["The free electrons' plasma energy is 3.24 eV (3.3 along a, 3.4 along b and 3.0 along c). The plasmon is given for light polarised along b, where the crystal conducts best. That polarisation's ε₁ first rises through zero at 0.52 eV, but with an ε₂ of 54 that is too damped to count as a plasmon. The lowest zero that is sharp, or has little loss, is the plasmon at 18.86 eV.", "For light polarised along b, the ε₂ of the transitions between bands is already over 1 at 0.3 eV, the lowest energy that is looked at, so no onset is given. A clear window, in which it stays under 1 just above the plasmon, is looked for only where the plasmon lies under 5 eV.", "At 633 nm, by axis, ε is −0.82 + 21i along a, −2.0 + 20i along b and 6.3 + 22i along c. Depending on the polarisation, it reflects 55% along a, 56% along b and 51% along c, a contrast of 5 points.", "The absorption of a small sphere of it in water has no strong, clear peak between 0.5 and 5 eV, but rises to 52 μm² per μm³ by 5 eV. The sphere's plasmon needs ε₁ near −3.5 and a small ε₂.", "From 2.77 eV to 3.87 eV, ε₁ is negative for one polarisation and positive for another, and that is the widest of several such stretches. But to count as hyperbolic it has to be larger in size than ε₂ in both, and no such range is 0.05 eV wide. Within that stretch it comes nearest at 3.56 eV, where ε is 3.6 + 11i along a, −3.0 + 10i along b and −0.80 + 9.6i along c.", "The remaining notes are on the crystal's structure and ground state.", "Another structure of this formula, one built by analogy with a form of Hf₂Te, in space group C2/m, lies 112 meV per atom below the crystal."]}, "run_times": {"this_property": ["r²SCAN single point with independent-particle optics (6 atoms, 576 k-points, 94 bands, k·p interpolation between the k-points): 56 s on 4 vCPUs (AMD EPYC)."]}}